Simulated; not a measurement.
{"material": "P6₃/mmc La(0001) on I4/mcm Cr₅B₃(112)", "family": "joints between two conductors", "design": {"substrate": "Cr5B3", "film": "La", "fit": 1}, "method": "One abrupt interface between two stoichiometric slabs in vacuum, at 0 K, with the film strained to the substrate. Indices are on the axes of each space group's standard setting. Each crystal was relaxed beforehand in r²SCAN+rVV10 in VASP. The learned potential PET-MAD ranked its faces and endings, and with D3 chose the arrangement, and but for magnetic metals and some other magnets set the film's thinning and inner displacements and each slab's far face, which DFT holds as they are. r²SCAN+rVV10 in our DFT code (PAW, 480 eV, dipole correction) relaxed up to 6 Å on each side of the interface, and the same atoms of each slab alone, for up to three pairs of endings. The values are those of the pair with the highest work of separation less the cost of its two cuts, which is the potential's less what the bare slabs gain in DFT.", "check_against_measurements": {"summary": "The works were compared with published values for 30 pairs. The 6 pairs of solid elements, whose values rest on estimated surface energies, were 0.27 J/m² off (root mean square), but the 24 of a metal on a carbide, nitride or boride, mostly measured as liquid drops and then raised by 28% (the median by which the solid metals' calculated surface energies exceed their liquids' measured surface tensions), were 1.3 J/m² too high on average, and their differences hardly beat predicting none (1.15 against 1.26 J/m²). The work functions of 41 faces, nearly all of elements, were 0.31 eV off, and 0.11 eV too low on average. Works between other compounds, and the distance, are unchecked. About a fifth of the library was added after this comparison: most of its magnets, ordered alloys and semimetals, every crystal of over 24 atoms, and those with Pr, Nd or a noble gas.", "properties": {"work of separation": {"bar": "missed, with an error in a change of 1.18 J/m², against a bar of 0.45 and 1.44 for predicting no change", "least_change_taken_as_resolved": "1.45 J/m²"}, "contact potential": {"bar": "missed, with an error in a change of 0.41 eV, against a bar of 0.30 and 0.82 for predicting no change", "least_change_taken_as_resolved": "0.45 eV"}}}, "warnings": ["Nothing tests how far the two crystals would react in time, or whether this interface could be grown. Other faces, endings or oxygen contents can give very different values."], "caution": "Some of these results are doubtful; see the notes after them.", "substrate": {"formula": "Cr5B3", "space_group": "I4/mcm", "lattice_lengths_A": [5.404, 5.404, 9.836], "face": "(112)", "cells_in_the_ending": 1, "outer_planes_before_relaxing": "Cr₂B, Cr at 0.4 Å, Cr₂ at 0.8 Å, Cr₃ at 1.3 Å", "on_the_relaxed_bare_face": "each element's outermost atom lies at a depth of 0.0 Å for B and 0.4 Å for Cr", "bare_work_function_eV": 5.02}, "film": {"formula": "La", "space_group": "P6_3/mmc", "lattice_lengths_A": [3.75, 3.75, 11.956], "face": "(0001)", "cells_in_the_ending": 1, "outer_planes_before_relaxing": "La, La at 3.0 Å", "note": "The lattice lengths are the unstrained crystal's, and the bare levels the strained film's.", "bare_work_function_eV": 3.39}, "fit": "4 cells of La(0001) on 1 of Cr₅B₃(112), with [1-100] along [11-1], in 47.6 Å² and 80 atoms; the film is strained by +1.9% and −4.1% in the plane and +1.2% along its normal", "values": {"work_of_separation_J_per_m2": 3.64, "shortest_distance_across_A": 2.61, "contact_potential_eV": -1.63}, "standard_errors": {}, "definitions": {"work_of_separation_J_per_m2": "The energy to part the interface into two relaxed slabs, with the film still strained.", "shortest_distance_across_A": "The shortest distance between an atom of the substrate and one of the film.", "contact_potential_eV": "The film's work function less the substrate's, on the bare faces that join."}, "search": ["the learned potential PET-MAD, with D3's dispersion, relaxed 48 placings of 3 pairs of endings, and has a work of separation of 3.48 J/m² for this one", "Cr₅B₃ ends, before relaxing and in one cell of its face, in Cr₂B, Cr at 0.4 Å, Cr₂ at 0.8 Å, Cr₃ at 1.3 Å", "La ends, before relaxing and in one cell of its face, in La, La at 3.0 Å"], "other_endings": ["in the same DFT with Cr₅B₃ ending in Cr₂, Cr₃ at 0.6 Å, B at 0.8 Å, CrB₄ at 1.5 Å, which ranks 0.21 J/m² behind: contact potential −0.57 eV and work of separation 3.49 J/m², with a bare work function of 3.95 eV for Cr₅B₃ and La–Cr nearest across (its joined cell's furthest atom, of La, moved 0.47 Å; less sure, for a rearranged bare slab)", "in the same DFT with Cr₅B₃ ending in CrB₄, Cr at 0.3 Å, Cr₂B at 1.0 Å, Cr at 1.3 Å, which ranks 0.21 J/m² behind: contact potential −1.84 eV and work of separation 3.42 J/m², with a bare work function of 5.22 eV for Cr₅B₃ and La–Cr nearest across (its joined cell's furthest atom, of La, moved 1.84 Å; less sure, for a rearranged joined cell and a rearranged bare slab)"], "bonding": "shortest distance across 2.61 Å (La–Cr, the film's atom first); contacts within 1.17 times their covalent radii and 0.7 Å of both atoms' shortest: La–Cr 25.2 per nm² at 2.61–3.61 Å, La–B 6.3 per nm² at 2.84–2.93 Å", "structure": {"cell_A": [[6.228, 0.0, 0.0], [0.0, 7.643, 0.0], [0.0, 0.0, 35.84]], "symbols": "Cr B B B B Cr B Cr Cr Cr Cr Cr Cr Cr Cr B Cr B B B B Cr B Cr Cr Cr Cr Cr Cr Cr Cr B Cr B B B B Cr B Cr Cr Cr Cr Cr Cr Cr Cr B Cr B B B B Cr B Cr Cr Cr Cr Cr Cr Cr Cr B La La La La La La La La La La La La La La La La", "substrate_atoms": 64, "positions_from_the_learned_potential_A": [[2.36, 1.91, 7.09], [1.19, 0.1, 7.23], [1.19, 3.73, 7.23], [4.27, 1.08, 6.99], [4.27, 2.75, 6.99], [0.01, 1.91, 7.28], [4.81, 5.73, 7.7], [3.17, 7.07, 7.84], [3.17, 4.39, 7.84], [0.84, 5.73, 8.07], [5.49, 3.86, 8.32], [5.49, 7.61, 8.32], [3.94, 1.91, 8.97], [1.57, 0.62, 9.22], [1.57, 3.2, 9.22], [6.05, 1.91, 9.32], [4.67, 5.73, 9.86], [3.52, 3.83, 9.98], [3.52, 7.63, 9.98], [0.38, 4.83, 9.97], [0.38, 6.63, 9.97], [2.34, 5.73, 10.14], [0.92, 1.91, 10.75], [5.46, 3.25, 10.86], [5.46, 0.58, 10.86], [3.08, 1.91, 11.11], [1.54, 7.64, 11.52], [1.54, 3.83, 11.52], [0.03, 5.73, 11.91], [3.85, 4.42, 12.13], [3.85, 7.04, 12.13], [2.16, 5.73, 12.3], [0.77, 1.91, 12.86], [5.83, 0.0, 13.01], [5.83, 3.82, 13.01], [2.71, 1.01, 13.01], [2.71, 2.81, 13.01], [4.65, 1.91, 13.16], [3.26, 5.73, 13.71], [1.56, 7.04, 13.88], [1.56, 4.42, 13.89], [5.38, 5.73, 14.1], [3.87, 3.82, 14.52], [3.87, 0.0, 14.51], [2.35, 1.93, 14.93], [6.17, 0.62, 15.14], [6.18, 3.21, 15.16], [4.49, 1.92, 15.33], [3.09, 5.72, 15.83], [1.92, 3.83, 16.03], [1.93, 7.63, 15.97], [5.03, 4.82, 16.03], [5.02, 6.62, 16.01], [0.72, 5.73, 16.17], [5.54, 1.9, 16.86], [3.88, 3.24, 16.94], [3.86, 0.57, 16.86], [1.48, 1.92, 17.05], [0.12, 7.61, 17.39], [0.07, 3.82, 17.53], [4.63, 5.75, 17.86], [2.29, 4.54, 18.04], [2.31, 6.99, 18.0], [0.53, 5.77, 18.4], [2.72, 4.42, 28.85], [4.74, 4.43, 26.08], [4.55, 6.44, 23.18], [5.35, 4.26, 20.32], [2.72, 0.6, 28.85], [4.74, 0.61, 26.08], [4.21, 2.6, 22.89], [5.35, 0.83, 19.57], [5.84, 6.33, 28.85], [1.63, 6.34, 26.08], [1.13, 0.84, 23.03], [2.41, 6.21, 20.64], [5.84, 2.51, 28.85], [1.63, 2.52, 26.08], [1.43, 4.22, 23.17], [2.32, 2.19, 19.68]], "relaxed_positions_A": [[2.36, 1.91, 7.09], [1.19, 0.1, 7.23], [1.19, 3.73, 7.23], [4.27, 1.08, 6.99], [4.27, 2.75, 6.99], [0.01, 1.91, 7.28], [4.81, 5.73, 7.7], [3.17, 7.07, 7.84], [3.17, 4.39, 7.84], [0.84, 5.73, 8.07], [5.49, 3.86, 8.32], [5.49, 7.61, 8.32], [3.94, 1.91, 8.97], [1.57, 0.62, 9.22], [1.57, 3.2, 9.22], [6.05, 1.91, 9.32], [4.67, 5.73, 9.86], [3.52, 3.83, 9.98], [3.52, 7.63, 9.98], [0.38, 4.83, 9.97], [0.38, 6.63, 9.97], [2.34, 5.73, 10.14], [0.92, 1.91, 10.75], [5.46, 3.25, 10.86], [5.46, 0.58, 10.86], [3.08, 1.91, 11.11], [1.54, 7.64, 11.52], [1.54, 3.83, 11.52], [0.03, 5.73, 11.91], [3.85, 4.42, 12.13], [3.85, 7.04, 12.13], [2.16, 5.73, 12.3], [0.77, 1.91, 12.86], [5.83, 0.0, 13.01], [5.83, 3.82, 13.01], [2.71, 1.01, 13.01], [2.71, 2.81, 13.01], [4.65, 1.91, 13.16], [3.27, 5.73, 13.71], [1.57, 7.04, 13.89], [1.57, 4.42, 13.89], [5.39, 5.73, 14.12], [3.9, 3.82, 14.53], [3.9, -0.0, 14.52], [2.37, 1.92, 14.93], [6.19, 0.61, 15.16], [6.19, 3.21, 15.18], [4.51, 1.92, 15.35], [3.11, 5.72, 15.83], [1.95, 3.83, 16.02], [1.94, 7.63, 15.99], [5.06, 4.81, 16.07], [5.06, 6.63, 16.04], [0.74, 5.73, 16.16], [5.58, 1.9, 16.92], [3.92, 3.23, 16.94], [3.9, 0.58, 16.85], [1.49, 1.91, 17.07], [0.14, 7.6, 17.47], [0.1, 3.8, 17.56], [4.63, 5.78, 17.89], [2.33, 4.54, 18.03], [2.37, 6.96, 18.01], [0.58, 5.74, 18.37], [3.26, 4.33, 28.98], [5.28, 4.33, 26.2], [4.56, 6.29, 23.22], [5.18, 4.38, 20.25], [3.26, 0.51, 28.98], [5.28, 0.51, 26.2], [4.44, 2.36, 23.11], [5.22, 0.88, 19.63], [6.37, 6.24, 28.98], [2.16, 6.24, 26.2], [1.28, 0.61, 23.22], [2.25, 6.27, 20.72], [6.37, 2.42, 28.98], [2.16, 2.42, 26.2], [1.33, 4.31, 23.26], [2.13, 2.22, 19.9]], "largest_force_eV_per_A": 0.05}, "notes_on_the_results": {"warnings": ["Alone, the slab of La has rearranged, moving an atom of La by 1.7 Å. Its bare levels are that slab's, and the work is measured against it."]}, "run_times": ["structure search with the learned potential PET-MAD and D3 (80 atoms): 343 s on 16 vCPUs (AMD EPYC).", "r²SCAN+rVV10 relaxation of a slab in our DFT code, 7 runs (64 to 80 atoms): 56 to 669 s each on 16 vCPUs (AMD EPYC).", "r²SCAN+rVV10 single point of a slab in our DFT code, 6 runs (64 to 80 atoms): 52 to 428 s each on 16 vCPUs (AMD EPYC, Intel Xeon).", "r²SCAN+rVV10 relaxation of a slab in our DFT code (16 atoms): 199 s on 16 vCPUs (AMD EPYC).", "r²SCAN+rVV10 single point of a slab in our DFT code (16 atoms): 46 s on 16 vCPUs (AMD EPYC)."]}